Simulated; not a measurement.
{"material": "CuZn(110) on TiN(001) (rock salt structure)", "family": "metal films on conducting carbides and nitrides", "design": {"metal": "CuZn(110)", "substrate": "TiN(001)"}, "interface": "CuZn(110) on TiN(001) (rock salt structure)", "metal_structure": "caesium chloride", "model": "A clean film on a clean face, at 0 K. It is strained to a common cell with at least six of its atoms to a layer, and never to a smaller one or a multiple of that, even where the two lattices match, so it usually meets the face at many different sites. The work of adhesion is the work to part them, or twice the metal's surface energy if that is less. The contact angle follows from it by the Young–Dupré equation.", "method": "r²SCAN+rVV10 with PAW at 450 eV, in the DFT code. The learned potential PET-MAD searched for the face's reconstruction and the film's placing, and DFT relaxed the lowest that it found, with the ceramic's lower half held and the film's outer layers rigid. There is no dipole correction. Each material's crystal and surface energy, and an insulator's band edges, were calculated once beforehand, and aren't among this design's timed runs.", "check_against_measurements": {"summary": "The work of adhesion was compared with published wetting, mostly read at second hand (Samsonov 1980, Xiao 1996, Nicholas 1998, Frage 2002, and others). Nearly all is of liquid drops, whose works were divided by 0.78, the median ratio of the liquids' measured tensions to the calculated surface energies. Only six pairs on these crystals were scored, too few for a verdict. Changes between Ag, Cu, Co and Ni on TiN were 0.89 J/m² off, against 1.68 for predicting none. The one change of substrate was 2.7 J/m² off, against a single doubtful angle for Co on ZrN, so the least change is supported only for a change of metal. On TiN and TiC, Ag, Cu, Co and Sn came out 0.5 to 1.2 J/m² too high. Pairs that reacted in the laboratory or were disputed were left out, though some are allowed here, such as Co on TiC. The angle was not scored, and the height is unchecked. Those six are all on the rock salt structure. Two that were found later, Cu on Mo₂C and Ag on Ti₂SnC, were missed by 0.1 and 0.2 J/m². The second was calculated to wet fully, so its value is just twice silver's surface energy. The other structures are unchecked, as are films of Sb, Bi and compounds.", "properties": {"work of adhesion": {"bar": "missed, with an error in a change of 1.30 J/m² where at most 0.45 was allowed, on 4 independent changes where 8 were needed", "least_change_taken_as_resolved": "1.5 J/m²"}}}, "warnings": ["The film is perfectly ordered, and none of its elements is let gather at a face. Its contact angle is only formal."], "work_of_adhesion_J_per_m2": 1.64, "work_to_part_J_per_m2": 1.64, "work_to_part_before_sides_relax_J_per_m2": 2.29, "work_to_part_by_PET_MAD_J_per_m2": 0.97, "given_back_as_sides_relax_J_per_m2": {"film": 0.22, "ceramic": 0.43}, "contact_angle_degrees": 89, "metal_surface_energy_J_per_m2": 1.61, "ceramic_surface_energy_mean_of_both_faces_J_per_m2": 1.86, "first_layer_above_highest_ceramic_atom_angstrom": 2.57, "first_layer_to_nearest_ceramic_atom": {"Cu–Ti": {"least_angstrom": 2.78, "mean_angstrom": 2.85, "film_atoms": 7, "film_atoms_near_the_least": 7, "near_means_within_angstrom": 0.35}, "Cu–N": {"least_angstrom": 1.98, "mean_angstrom": 2.84, "film_atoms": 7, "film_atoms_near_the_least": 2, "near_means_within_angstrom": 0.35}, "Zn–Ti": {"least_angstrom": 2.84, "mean_angstrom": 2.93, "film_atoms": 7, "film_atoms_near_the_least": 7, "near_means_within_angstrom": 0.35}, "Zn–N": {"least_angstrom": 2.7, "mean_angstrom": 2.99, "film_atoms": 7, "film_atoms_near_the_least": 5, "near_means_within_angstrom": 0.35}}, "in_the_top_angstrom_of_a_cell_of_the_bare_face": "1 N and 1 Ti", "area_angstrom2": 80.3, "film_principal_strains": [0.028, -0.0654], "angle_as_laid_between_film_shortest_in_plane_bond_and_face_shortest_repeat_degrees": 5.2, "k_mesh": [4, 2, 1], "crystals": ["CuZn is indexed in Pm-3m, with a = 2.906 Å, as DFT relaxed it. It started from the Crystallography Open Database's entry 9008814, which PET-MAD relaxed first."], "structure_relaxed_by_PET_MAD": {"cell_angstrom": [[2.988, 5.975, 0.0], [-11.951, 2.988, 0.0], [0.0, 0.0, 26.425]], "elements": ["Ti", "Ti", "Ti", "Ti", "Ti", "Ti", "Ti", "Ti", "Ti", "N", "N", "N", "N", "N", "N", "N", "N", "N", "Ti", "Ti", "Ti", "Ti", "Ti", "Ti", "Ti", "Ti", "Ti", "N", "N", "N", "N", "N", "N", "N", "N", "N", "Ti", "Ti", "Ti", "Ti", "Ti", "Ti", "Ti", "Ti", "Ti", "N", "N", "N", "N", "N", "N", "N", "N", "N", "Ti", "Ti", "Ti", "Ti", "Ti", "Ti", "Ti", "Ti", "Ti", "N", "N", "N", "N", "N", "N", "N", "N", "N", "Zn", "Zn", "Zn", "Zn", "Zn", "Zn", "Zn", "Cu", "Cu", "Cu", "Cu", "Cu", "Cu", "Cu", "Zn", "Zn", "Zn", "Zn", "Zn", "Zn", "Zn", "Cu", "Cu", "Cu", "Cu", "Cu", "Cu", "Cu", "Zn", "Zn", "Zn", "Zn", "Zn", "Zn", "Zn", "Cu", "Cu", "Cu", "Cu", "Cu", "Cu", "Cu", "Zn", "Zn", "Zn", "Zn", "Zn", "Zn", "Zn", "Cu", "Cu", "Cu", "Cu", "Cu", "Cu", "Cu"], "positions_angstrom": [[-7.469, 4.481, 5.66], [-7.469, 7.469, 5.66], [-4.482, 4.481, 5.66], [-4.482, 7.469, 5.66], [-1.494, 4.481, 5.66], [-4.482, 1.493, 5.66], [-10.457, 4.481, 5.66], [1.494, 4.481, 5.66], [-1.494, 1.493, 5.66], [-8.963, 5.975, 5.5], [2.987, 5.975, 5.5], [-5.976, 5.975, 5.5], [-8.963, 2.987, 5.5], [-2.988, 5.975, 5.5], [-5.976, 2.987, 5.5], [-0.0, 2.987, 5.5], [-0.0, 5.975, 5.5], [-2.988, 2.987, 5.5], [-8.963, 2.988, 7.657], [-8.963, 5.975, 7.657], [-5.975, 2.988, 7.657], [-5.975, 5.975, 7.657], [-2.988, 2.988, 7.657], [-2.988, 5.975, 7.657], [0.0, 0.0, 7.657], [0.0, 2.988, 7.657], [0.0, 5.975, 7.657], [-7.469, 4.481, 7.657], [-7.469, 7.469, 7.657], [-4.482, 4.481, 7.657], [-4.482, 7.469, 7.657], [-1.494, 4.481, 7.657], [-4.482, 1.494, 7.657], [-10.457, 4.481, 7.657], [1.494, 4.481, 7.657], [-1.494, 1.494, 7.657], [-7.466, 4.488, 9.759], [-7.471, 7.474, 9.765], [-4.474, 4.487, 9.763], [-4.473, 7.474, 9.767], [-1.499, 4.481, 9.766], [-4.483, 1.492, 9.764], [-10.461, 4.483, 9.761], [1.49, 4.481, 9.765], [-1.498, 1.492, 9.762], [-8.962, 5.977, 9.812], [-0.001, -0.001, 9.815], [-5.969, 5.982, 9.816], [-8.958, 2.99, 9.809], [-2.983, 5.977, 9.815], [-5.971, 2.991, 9.807], [-0.004, 2.986, 9.813], [-0.001, 5.97, 9.818], [-2.985, 2.987, 9.813], [-8.969, 3.034, 11.872], [-8.959, 5.987, 11.883], [-5.941, 3.009, 11.878], [-5.989, 5.97, 11.881], [-3.008, 2.978, 11.892], [-2.976, 5.975, 11.918], [2.976, 5.958, 11.89], [0.002, 2.949, 11.888], [0.014, 5.978, 11.891], [-7.466, 4.5, 11.854], [-7.466, 7.477, 11.857], [-4.482, 4.486, 11.864], [-4.469, 7.479, 11.849], [-1.496, 4.475, 11.871], [-4.471, 1.497, 11.875], [-10.456, 4.48, 11.859], [1.495, 4.474, 11.859], [-1.499, 1.483, 11.87], [-13.693, 9.657, 14.614], [-8.816, 7.405, 14.631], [-10.813, 11.026, 14.538], [-3.956, 5.375, 14.678], [-6.368, 8.666, 14.762], [-11.273, 6.189, 14.703], [-6.584, 3.742, 14.667], [-13.45, 7.374, 13.935], [-8.865, 5.045, 14.723], [-11.191, 8.639, 14.713], [-4.145, 3.005, 14.746], [-6.446, 6.193, 14.755], [-8.653, 9.767, 14.75], [-4.409, 7.56, 13.846], [-12.47, 7.835, 16.68], [-7.69, 5.719, 16.817], [-9.9, 9.131, 16.798], [-14.852, 6.59, 16.752], [-5.083, 7.029, 16.666], [-10.252, 4.435, 16.759], [-2.624, 8.273, 16.713], [-2.793, 5.939, 16.9], [-10.078, 6.796, 16.818], [-12.234, 10.218, 16.673], [-5.296, 4.649, 16.733], [-7.531, 8.054, 16.832], [-12.558, 5.471, 16.822], [-4.95, 9.372, 16.825], [-13.476, 9.579, 18.87], [-8.781, 7.445, 18.87], [-10.915, 10.859, 18.87], [-4.086, 5.311, 18.87], [-6.22, 8.725, 18.87], [-11.342, 6.164, 18.87], [-6.647, 4.03, 18.87], [-13.689, 7.232, 18.87], [-8.994, 5.098, 18.87], [-11.128, 8.512, 18.87], [-4.3, 2.964, 18.87], [-6.434, 6.378, 18.87], [-8.568, 9.792, 18.87], [-3.873, 7.658, 18.87], [-12.409, 7.872, 20.925], [-7.714, 5.738, 20.925], [-9.848, 9.152, 20.925], [-14.97, 6.591, 20.925], [-5.153, 7.018, 20.925], [-10.275, 4.457, 20.925], [-2.592, 8.299, 20.925], [-2.806, 5.951, 20.925], [-10.061, 6.805, 20.925], [-12.195, 10.219, 20.925], [-5.366, 4.671, 20.925], [-7.5, 8.085, 20.925], [-12.622, 5.524, 20.925], [-4.94, 9.366, 20.925]]}, "structure_relaxed_by_DFT": {"cell_angstrom": [[2.988, 5.975, 0.0], [-11.951, 2.988, 0.0], [0.0, 0.0, 26.425]], "elements": ["Ti", "Ti", "Ti", "Ti", "Ti", "Ti", "Ti", "Ti", "Ti", "N", "N", "N", "N", "N", "N", "N", "N", "N", "Ti", "Ti", "Ti", "Ti", "Ti", "Ti", "Ti", "Ti", "Ti", "N", "N", "N", "N", "N", "N", "N", "N", "N", "Ti", "Ti", "Ti", "Ti", "Ti", "Ti", "Ti", "Ti", "Ti", "N", "N", "N", "N", "N", "N", "N", "N", "N", "Ti", "Ti", "Ti", "Ti", "Ti", "Ti", "Ti", "Ti", "Ti", "N", "N", "N", "N", "N", "N", "N", "N", "N", "Zn", "Zn", "Zn", "Zn", "Zn", "Zn", "Zn", "Cu", "Cu", "Cu", "Cu", "Cu", "Cu", "Cu", "Zn", "Zn", "Zn", "Zn", "Zn", "Zn", "Zn", "Cu", "Cu", "Cu", "Cu", "Cu", "Cu", "Cu", "Zn", "Zn", "Zn", "Zn", "Zn", "Zn", "Zn", "Cu", "Cu", "Cu", "Cu", "Cu", "Cu", "Cu", "Zn", "Zn", "Zn", "Zn", "Zn", "Zn", "Zn", "Cu", "Cu", "Cu", "Cu", "Cu", "Cu", "Cu"], "positions_angstrom": [[-7.469, 4.481, 5.66], [-7.469, 7.469, 5.66], [-4.482, 4.481, 5.66], [-4.482, 7.469, 5.66], [-1.494, 4.481, 5.66], [-4.482, 1.493, 5.66], [-10.457, 4.481, 5.66], [1.494, 4.481, 5.66], [-1.494, 1.493, 5.66], [-8.963, 5.975, 5.5], [2.987, 5.975, 5.5], [-5.976, 5.975, 5.5], [-8.963, 2.987, 5.5], [-2.988, 5.975, 5.5], [-5.976, 2.987, 5.5], [-0.0, 2.987, 5.5], [-0.0, 5.975, 5.5], [-2.988, 2.987, 5.5], [-8.963, 2.988, 7.657], [-8.963, 5.975, 7.657], [-5.975, 2.988, 7.657], [-5.975, 5.975, 7.657], [-2.988, 2.988, 7.657], [-2.988, 5.975, 7.657], [0.0, 0.0, 7.657], [0.0, 2.988, 7.657], [0.0, 5.975, 7.657], [-7.469, 4.481, 7.657], [-7.469, 7.469, 7.657], [-4.482, 4.481, 7.657], [-4.482, 7.469, 7.657], [-1.494, 4.481, 7.657], [-4.482, 1.494, 7.657], [-10.457, 4.481, 7.657], [1.494, 4.481, 7.657], [-1.494, 1.494, 7.657], [-7.466, 4.492, 9.772], [-7.473, 7.471, 9.78], [-4.48, 4.487, 9.768], [-4.479, 7.47, 9.782], [-1.494, 4.478, 9.777], [-4.477, 1.49, 9.77], [-10.458, 4.481, 9.772], [1.498, 4.482, 9.779], [-1.498, 1.485, 9.773], [-8.962, 5.977, 9.817], [-0.0, -0.001, 9.821], [-5.974, 5.982, 9.827], [-8.96, 2.99, 9.814], [-2.985, 5.976, 9.801], [-5.973, 2.99, 9.81], [-0.003, 2.984, 9.808], [-0.001, 5.969, 9.824], [-2.987, 2.987, 9.813], [-8.968, 3.036, 11.901], [-8.963, 5.988, 11.926], [-5.934, 3.001, 11.896], [-5.989, 5.967, 11.936], [-3.011, 2.983, 11.91], [-2.982, 5.97, 11.89], [2.978, 5.96, 11.938], [0.003, 2.948, 11.891], [0.007, 5.978, 11.928], [-7.467, 4.488, 11.843], [-7.471, 7.474, 11.848], [-4.479, 4.491, 11.852], [-4.469, 7.482, 11.846], [-1.499, 4.468, 11.863], [-4.48, 1.487, 11.865], [-10.458, 4.48, 11.848], [1.495, 4.478, 11.847], [-1.502, 1.492, 11.858], [-13.655, 9.644, 14.566], [-8.813, 7.427, 14.521], [-10.82, 10.991, 14.478], [-3.96, 5.356, 14.623], [-6.366, 8.697, 14.7], [-11.272, 6.181, 14.652], [-6.604, 3.795, 14.586], [-13.46, 7.355, 13.897], [-8.878, 5.077, 14.645], [-11.218, 8.619, 14.636], [-4.155, 2.997, 14.663], [-6.45, 6.227, 14.662], [-8.65, 9.772, 14.665], [-4.397, 7.559, 13.828], [-12.448, 7.834, 16.636], [-7.675, 5.723, 16.738], [-9.916, 9.134, 16.717], [-14.854, 6.592, 16.674], [-5.107, 7.036, 16.601], [-10.253, 4.438, 16.681], [-2.638, 8.28, 16.628], [-2.792, 5.946, 16.826], [-10.054, 6.799, 16.734], [-12.256, 10.227, 16.628], [-5.283, 4.646, 16.669], [-7.555, 8.059, 16.748], [-12.565, 5.465, 16.743], [-4.949, 9.383, 16.744], [-13.473, 9.576, 18.792], [-8.778, 7.442, 18.792], [-10.912, 10.857, 18.792], [-4.083, 5.308, 18.792], [-6.217, 8.723, 18.792], [-11.339, 6.162, 18.792], [-6.644, 4.028, 18.792], [-13.686, 7.229, 18.792], [-8.992, 5.095, 18.792], [-11.126, 8.509, 18.792], [-4.297, 2.961, 18.792], [-6.431, 6.375, 18.792], [-8.565, 9.79, 18.792], [-3.87, 7.656, 18.792], [-12.406, 7.869, 20.847], [-7.711, 5.735, 20.847], [-9.845, 9.15, 20.847], [-14.967, 6.589, 20.847], [-5.15, 7.016, 20.847], [-10.272, 4.455, 20.847], [-2.589, 8.296, 20.847], [-2.803, 5.948, 20.847], [-10.058, 6.802, 20.847], [-12.192, 10.216, 20.847], [-5.364, 4.668, 20.847], [-7.498, 8.082, 20.847], [-12.619, 5.522, 20.847], [-4.937, 9.363, 20.847]]}, "run_times": ["search of a film's placings with PET-MAD (128 atoms): 129 s on 16 vCPUs (AMD EPYC).", "r²SCAN+rVV10 relaxation of a slab, 5 runs (56 to 128 atoms): 58 to 793 s each on 16 vCPUs (AMD EPYC)."]}